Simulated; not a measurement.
{"compound": "Os(C12H21O)(C5Me5)", "formula": "C22H36OOs", "g_per_mol": 506.8, "ligands_with_charges_guessed_from_their_bond_lengths": {"C12H21O": "C=C(C=C([O-])C(C)(C)C)C(C)(C)C, bound by 4 C and 1 O in the start", "C5Me5": "Cc1c(C)c(C)[c-](C)c1C, bound by 5 C in the start"}, "crystal": "This packing is hypothetical. The start is the measured structure of Ru(C12H21O)(C5Me5) (at 193 K, Navarro Clemente et al., 2002, doi:10.1021/om010735s; COD 4060791), with its Ru replaced by Os. A real crystal of the compound, if there is one, may pack or join in another way, which would probably make it less volatile. As it's used here, it's in P2_12_12_1 and is made of molecules, with 4 C22H36OOs in a primitive cell.", "method": "Plane-wave PAW DFT in VASP 6.6.1, at 520 eV, without spin–orbit coupling. rev-vdW-DF2 relaxed the crystal, with its cell and in its starting symmetry unless a mode at Γ proved clearly unstable, and the free molecule. r²SCAN-D4, r²SCAN+rVV10 and, in all but the dearest crystals, PBE0-D4 are single points on those structures. The compound is taken to stay this crystal and to evaporate whole: melting, other crystal forms, the loss of a ligand and decomposition weren't calculated, so a value doesn't show that it can be sublimed. Each molecule is in a cube that keeps it over 9 Å from its images, with a dipole correction. The crystal's k-mesh is 2×2×2 for its energies, in a primitive cell of 11.4×13.1×13.5 Å, and repeats over at least 10.5 Å for its relaxation. PBE0's exact exchange is cut off at 7 Å in both phases. No larger or smaller molecule was tried in the vapour. Every method shares rev-vdW-DF2's harmonic vibrations. The crystal has no thermal expansion or disorder, which overstates the entropy of sublimation and the pressure. The gas is ideal, with one conformer and any mirror image. Above its melting point the real pressure is the liquid's, which is lower. The vibrations come from finite differences, of 0.007 Å in the gas and 0.007 Å in the crystal, in a cell of 240 atoms at one k-point, with Phonopy and no dipole–dipole correction. Imaginary modes count as real, and none as under 8 cm⁻¹. By our own approximation, each group that can turn has a weak further spring, so that its entropy tends to a free rotor's and doesn't grow without limit.", "known_errors": ["In a check against measurements, rev-vdW-DF2 met our marks for enthalpies and temperatures, but missed our mark for changes between like compounds. They're mostly halides, carbonyls, cyclopentadienyls and β-diketonates, with no amide or alkoxide. Some vibrations, single points and gases' shapes were redone after its first scores.", "On 69 measured crystals the enthalpy's mean error was 13% in rev-vdW-DF2, 13% in r²SCAN-D4, 19% in r²SCAN+rVV10 and 11% in PBE0-D4, with biases of +8%, +3%, +17% and +3%. Part of that is the measurements', as two of one compound differ by 13% on average, in the 39 that have several. In rev-vdW-DF2 the change between 92 like pairs was off by 14 kJ/mol (81% of its mean size), with the right sign in 40 of the 53 changes of 10 kJ/mol or more.", "On 29, the kelvins at which a measured pressure is reached were off by 8%, 12%, 8% and 12%, in that order of methods, and the pressures by a mean 1.0, 1.6, 1.0 and 1.7 powers of ten. For the 16 metal-organics, hypothetical packings included, log10 of the calculated pressure over the measured one averaged +1.2, +1.9, +0.1 and +2.4, and 9 M(acac)3's entropies of sublimation were 12 to 20% too high, which r²SCAN+rVV10's high enthalpies offset.", "Hypothetical packings were off by 24% in 25 enthalpies and 15% in 6 temperatures, in rev-vdW-DF2. The worst temperature, ZrBr4's, was off by -44%.", "A second DFT program, our DFT code, repeated 44 early crystals' static energies on the same structures. It differed by a mean 1.5% in r²SCAN+rVV10, but was always lower in rev-vdW-DF2: by 4 to 7% for compounds with carbon, and by up to 18% for halides.", "In small crystals, 680 eV (six tested) or finer grids (five) moved the static energies by 0.6% at most. Another 3 Å on the least vacuum and the mesh's least repeat (eleven) moved them by up to 0.3%, or 2% in SbI3. A larger cell for the vibrations moved six crystals' entropies by up to 1.6%, and their lowest optical modes by up to 7%, but in 39 whose first cell had forces of over 0.04 eV/Å it moved the entropy by up to 6%, and in 17 of those a low mode by 10 to 58%. ", "For a random 30 early molecules of over 35 atoms, a longer search of the gas's shapes, from another seed, gained at most 0.6 kJ/mol (0.3% of the static energy). "], "spin": {"net_unpaired_electrons": "0", "about": "No other spin of the crystal's own molecule was calculated."}, "sublimation": [{"change": "Os(C12H21O)(C5Me5), crystal → Os(C12H21O)(C5Me5), gas", "static_energy_kJ_per_mol": {"rev-vdW-DF2": 124.8, "r²SCAN-D4": 108.2, "r²SCAN+rVV10": 129.1, "PBE0-D4": 101.7, "range": "27.4 kJ/mol, 24% of their mean size"}, "enthalpy_at_298_K_kJ_per_mol": {"rev-vdW-DF2": 120.9, "r²SCAN-D4": 104.3, "r²SCAN+rVV10": 125.2, "PBE0-D4": 97.9, "range": "27.3 kJ/mol, 24% of their mean size"}, "entropy_at_298_K_and_1_bar_J_per_mol_K": 233, "zero_point_change_kJ_per_mol": -2.4}], "vapour_pressure_over_the_crystal": {"°C": [25, 100, 150, 200], "log10_Pa": {"r²SCAN-D4": [-1.1, 2.5, 4.2, 5.6], "r²SCAN+rVV10": [-4.8, -0.4, 1.6, 3.2], "PBE0-D4": [0.0, 3.4, 5.0, 6.3]}, "K_at_which_it_is_133_Pa_(1_Torr)": {"rev-vdW-DF2": 422, "r²SCAN-D4": 363, "r²SCAN+rVV10": 437, "PBE0-D4": 340, "range": "97 K, 25% of their mean size"}}, "parts_of_the_first_static_energy_kJ_per_mol": {"parting_the_rigid_molecules_in_rev-vdW-DF2": 130.4, "their_relaxing_in_the_gas_in_rev-vdW-DF2": -5.6, "the_D4_term_of_r²SCAN-D4": 79.5, "the_D4_term_of_PBE0-D4": 123.0}, "in_rev-vdW-DF2": {"mean_bonds_Å": {"relaxed_crystal": {"Os–O": 2.167, "Os–C": 2.214}, "gas": {"Os–O": 2.159, "Os–C": 2.212}}, "crystal": {"density_g_per_cm3": 1.66, "short_contacts_between_molecules_Å": {"H···H": 2.03, "C···H": 2.74, "C···C": 3.44}, "lowest_optical_modes_at_Γ_cm-1": "19 25 26 31 32 35 35 37 38 41 41 43", "space_group": "P2_12_12_1", "hall_symbol": "P 2ac 2ab", "cell_Å_and_degrees": [11.424, 13.126, 13.522, 90.0, 90.0, 90.0], "fractional_sites": "Os 0.1928 0.6632 0.2067; O 0.1453 0.6036 0.3507; C 0.2535 0.8595 0.4322; C 0.0569 0.7745 0.4488; C 0.2267 0.7117 0.5476; C 0.5722 0.5481 0.2691; C 0.5367 0.7234 0.2007; C 0.4979 0.5710 0.0971; C 0.0692 0.9061 0.1849; C 0.2847 0.8439 0.0504; C 0.9065 0.7058 0.2135; C 0.2338 0.6161 0.9664; C 0.0092 0.5323 0.0699; C 0.1895 0.7579 0.4476; C 0.4912 0.6131 0.2028; C 0.2881 0.5228 0.2215; C 0.3332 0.6756 0.3224; C 0.2199 0.6786 0.3686; C 0.3681 0.6034 0.2483; C 0.0915 0.8015 0.1452; C 0.1895 0.7735 0.0832; C 0.0166 0.7144 0.1536; C 0.1708 0.6705 0.0478; C 0.0643 0.6327 0.0934; H 0.2368 0.8906 0.3578; H 0.2229 0.9155 0.4873; H 0.3489 0.8521 0.4419; H 0.0271 0.8094 0.3793; H 0.0111 0.7013 0.4572; H 0.0323 0.8250 0.5106; H 0.1761 0.6419 0.5627; H 0.3205 0.6922 0.5482; H 0.2103 0.7662 0.6081; H 0.5441 0.4677 0.2690; H 0.6633 0.5517 0.2419; H 0.5710 0.5756 0.3462; H 0.6208 0.7262 0.1608; H 0.4747 0.7739 0.1622; H 0.5525 0.7544 0.2752; H 0.4710 0.4906 0.0924; H 0.4431 0.6157 0.0464; H 0.5889 0.5754 0.0707; H 0.0290 0.9550 0.1276; H 0.0084 0.9057 0.2479; H 0.1509 0.9434 0.2087; H 0.3108 0.8961 0.1102; H 0.3630 0.8015 0.0268; H 0.2563 0.8914 0.9872; H 0.8312 0.6873 0.1656; H 0.9142 0.6451 0.2696; H 0.8860 0.7773 0.2522; H 0.1775 0.6130 0.9000; H 0.3154 0.6548 0.9451; H 0.2556 0.5368 0.9854; H 0.0744 0.4707 0.0716; H 0.9701 0.5326 0.9952; H 0.9396 0.5133 0.1230; H 0.3107 0.4790 0.1556; H 0.2426 0.4792 0.2786; H 0.3897 0.7411 0.3353"}, "gas": {"Os(C12H21O)(C5Me5)": {"search": "The learned potential OrbMol-v2 relaxed 32 shaken starts, with any groups turned, and no other isomer tried. DFT relaxed the shape that it has in the crystal's start, and the potential's lowest. They ended within 0.3 kJ/mol.", "ligand_atoms_at_bonding_distance": "Os has 9 C and 1 O", "dipole_D": 2.78, "symmetry_within_0.3_Å": {"symmetry_number": 1, "is_chiral": true}, "lowest_modes_cm-1": "29 40 42 79 90 96 113 121 146 154 156 160", "structure_Å": "Os 0.114 -0.338 0.125; O 1.743 -0.177 -1.282; C 1.164 3.520 -0.974; C 3.160 2.124 -0.390; C 2.506 2.415 -2.792; C -2.832 0.056 -3.462; C -3.146 1.421 -1.381; C -3.490 -1.040 -1.314; C 0.586 1.893 2.712; C -2.284 0.640 2.314; C 2.773 -0.438 2.144; C -1.916 -2.504 1.650; C 1.209 -3.113 1.518; C 1.973 2.271 -1.349; C -2.638 0.077 -1.930; C -0.525 -1.444 -1.615; C -0.282 1.018 -1.616; C 1.131 0.991 -1.355; C -1.130 -0.137 -1.697; C 0.321 0.497 2.244; C -0.994 -0.063 2.032; C 1.286 -0.533 2.009; C -0.838 -1.468 1.715; C 0.584 -1.762 1.672; H 0.665 3.393 0.000; H 1.837 4.389 -0.905; H 0.399 3.761 -1.729; H 2.816 2.104 0.653; H 3.710 1.193 -0.588; H 3.846 2.977 -0.509; H 3.110 1.539 -3.072; H 1.676 2.507 -3.511; H 3.136 3.315 -2.875; H -2.509 -0.908 -3.884; H -3.893 0.210 -3.717; H -2.242 0.852 -3.943; H -4.243 1.464 -1.460; H -2.871 1.547 -0.322; H -2.749 2.279 -1.946; H -3.231 -2.031 -1.712; H -3.371 -1.065 -0.222; H -4.553 -0.860 -1.540; H 0.465 1.959 3.809; H 1.606 2.222 2.472; H -0.115 2.611 2.261; H -2.230 1.706 2.047; H -3.120 0.199 1.753; H -2.534 0.579 3.389; H 3.117 -1.038 3.004; H 3.278 -0.821 1.243; H 3.107 0.596 2.302; H -1.913 -3.108 2.575; H -2.913 -2.055 1.555; H -1.773 -3.193 0.804; H 0.584 -3.770 0.896; H 1.346 -3.607 2.498; H 2.196 -3.042 1.037; H -1.206 -2.293 -1.512; H 0.383 -1.661 -2.183; H -0.757 1.995 -1.575"}}}, "run_times": ["r²SCAN single point on a molecule, to choose its spin, in VASP (60 atoms): 92 s on 16 vCPUs (AMD EPYC).", "rev-vdW-DF2 relaxation of a crystal and its cell in VASP (240 atoms): 1,461 s on 32 vCPUs (Intel Xeon).", "rev-vdW-DF2 force constants of a crystal by finite differences in VASP, 9 runs (240 atoms): 2,032 to 3,442 s each on 32 vCPUs (AMD EPYC, Intel Xeon).", "phonons and free energies from the force constants, in Phonopy (240 atoms): 12 s on 4 vCPUs (AMD EPYC).", "single points on a crystal, up to r²SCAN+rVV10, in VASP (240 atoms): 465 s on 32 vCPUs (Intel Xeon).", "single points on a crystal, up to PBE0, in VASP (240 atoms): 6,437 s on 32 vCPUs (Intel Xeon).", "rev-vdW-DF2 single point on a molecule in its crystal's shape, in VASP (60 atoms): 153 s on 16 vCPUs (AMD EPYC).", "a search of a molecule's shapes, with the learned potential OrbMol-v2 (60 atoms): 165 s on 8 vCPUs (Intel Xeon).", "rev-vdW-DF2 relaxation of a molecule in VASP, 2 runs (60 atoms): 1,401 to 2,717 s each on 16 vCPUs (AMD EPYC, Intel Xeon).", "rev-vdW-DF2 force constants of a molecule by finite differences in VASP, 12 runs (60 atoms): 1,767 to 2,605 s each on 16 vCPUs (AMD EPYC, Intel Xeon).", "single points on a molecule, up to r²SCAN+rVV10, in VASP (60 atoms): 409 s on 16 vCPUs (AMD EPYC).", "single points on a molecule, up to PBE0, in VASP (60 atoms): 564 s on 16 vCPUs (AMD EPYC)."]}